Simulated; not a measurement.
{"formula": "CrZrNbO6", "space_group": "P4_2nm", "property": "electric field gradients and quadrupole couplings", "method": {"name": "r²SCAN+U (U = 1 eV on Cr)", "program": "dft", "known_error": "In our tests on 74 crystals, none a known magnet or with a U, 83 quadrupole couplings lay typically 10% from the measured ones, but small ones can be far off, and in four salts with nearly degenerate d orbitals Fe's Mössbauer splittings were mostly 1.6 to 3 times too large."}, "notes": ["The gradients are for atoms at rest. Vzz is the tensor's principal value of largest size. A coupling is the size of eQVzz/h, for the isotope's tabulated quadrupole moment Q (Stone, IAEA, INDC(NDS)-0833, 2021). A site's number counts its element's sites in the structure's order.", "The gradients are those of the magnetic state, whose order, uneven filling of the orbitals or slight distortion can give a site a gradient or an asymmetry that the structure's symmetry forbids. Where it makes a site's atoms differ, the largest is given. An NQR line leaves out the hyperfine field of that order, which would split it.", "The remaining notes are on the crystal's structure and ground state.", "In our tests on oxides, the gap in r²SCAN with a U missed measured ones by 0.5 eV on average, and was about as often too wide as too narrow.", "r²SCAN+U can choose the wrong magnetic order, or give one to a crystal that really has none."], "values": {"sites": {"Cr": {"Vzz_1e21_V_per_m2": 1.17, "asymmetry": 0.38, "isotope": "53Cr", "quadrupole_coupling_size_MHz": 4.23, "highest_NQR_line_MHz": 2.17}, "Zr": {"Vzz_1e21_V_per_m2": 6.96, "asymmetry": 0.3, "isotope": "91Zr", "quadrupole_coupling_size_MHz": 29.6, "highest_NQR_line_MHz": 8.73}, "Nb": {"Vzz_1e21_V_per_m2": -5.45, "asymmetry": 0.67, "Vzz_axis": "along c", "isotope": "93Nb", "quadrupole_coupling_size_MHz": 42.2, "highest_NQR_line_MHz": 6.77}, "O1": {"Vzz_1e21_V_per_m2": 3.0, "asymmetry": 0.48, "isotope": "17O", "quadrupole_coupling_size_MHz": 1.86, "highest_NQR_line_MHz": 0.535}, "O2": {"Vzz_1e21_V_per_m2": 4.02, "asymmetry": 0.67, "isotope": "17O", "quadrupole_coupling_size_MHz": 2.49, "highest_NQR_line_MHz": 0.695}, "O3": {"Vzz_1e21_V_per_m2": 4.05, "asymmetry": 0.53, "isotope": "17O", "quadrupole_coupling_size_MHz": 2.5, "highest_NQR_line_MHz": 0.716}}}, "structure": {"cell": {"a": 4.724, "c": 9.301}, "sites": [["Cr", "2a", 0, 0, 0], ["Zr", "2a", 0, 0, 0.3303], ["Nb", "2a", 0, 0, 0.6655], ["O", "4c", 0.1875, 0.1875, 0.8337], ["O", "4c", 0.1989, 0.1989, 0.5098], ["O", "4c", 0.2002, 0.2002, 0.1609]], "relaxed_in": "r²SCAN+U (U = 1 eV on Cr)", "starting_structure": "a calculated one from the Alexandria database"}, "ground_state": {"method": "r²SCAN+U", "program": "dft", "energy_above_hull_meV_per_atom": 40, "magnetic_order": "antiferromagnetic"}, "notes_on_the_results": {"notes": ["By Löwdin's projections, Nb's d orbitals hold 2.99 electrons, and dxy + dx²−y² − (dxz + dyz)/2 − dz² is +0.02, with z along the axis of Vzz. These counts move charge from anions to cations, so they compare only between sites with like neighbours, and to about 0.03 electron. A positive imbalance makes Vzz more positive, but uneven p orbitals, which aren't counted, often outweigh it."]}, "run_times": {"this_property": ["r²SCAN+U single point with electric field gradients (36 atoms, 96 k-points, spin-polarised): 65 s on 16 vCPUs (AMD EPYC).", "r²SCAN+U single point (36 atoms, 96 k-points, spin-polarised): 80 s on 16 vCPUs (AMD EPYC).", "Together these used 39 vCPU-minutes."]}}